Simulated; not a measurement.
{"formula": "Fe9Co7", "space_group": "Pm-3m", "property": "Raman spectrum", "method": {"name": "harmonic modes at Γ, from force constants by displacements in r²SCAN", "program": "The DFT code, with our own scripts for the modes and their symmetries", "known_error": "In our tests on 8 metals, half of 23 measured Raman lines were met within 2.1%, but three were 13 to 15% off."}, "notes": ["The lines' areas aren't calculated.", "Scattering by magnons is left out.", "The k-points can move a metal's low modes far: in our tests a denser mesh raised one by half in one metal, and made a large imaginary one real in another.", "The remaining notes are on the crystal's structure and ground state.", "r²SCAN can give a metal moments that are too large, or that the real one lacks, and can choose the wrong order."], "caution": "Some of these results are doubtful; see the notes after them.", "structure": {"cell": {"a": 5.677}, "sites": [["Fe", "1a", 0, 0, 0], ["Fe", "8g", 0.2504, 0.2504, 0.2504], ["Co", "1b", 0.5, 0.5, 0.5], ["Co", "3c", 0, 0.5, 0.5], ["Co", "3d", 0.5, 0, 0]], "relaxed_in": "r²SCAN", "starting_structure": "a calculated one from the Materials Project"}, "values": {"lines_allowed_by_symmetry": 4, "strongest_line_cm-1": null, "strongest_line_percent_of_area": null, "strongest_line_efficiency_1e-9_per_cm_per_sr": null, "total_efficiency_1e-9_per_cm_per_sr": null, "lines": [{"frequency_cm-1": 217, "symmetry": "T2g", "kinetic_energy_and_motion": "Fe 100%"}, {"frequency_cm-1": 255, "symmetry": "T2g", "kinetic_energy_and_motion": "Fe 100%"}, {"frequency_cm-1": 299, "symmetry": "A1g", "kinetic_energy_and_motion": "Fe 100%"}, {"frequency_cm-1": 305, "symmetry": "Eg", "kinetic_energy_and_motion": "Fe 100%"}], "optical_modes_by_where_symmetry_allows_them": {"Raman": "A1g + Eg + 2T2g", "infrared": "7T1u", "neither Raman nor infrared": "A2u + Eu + T1g + 3T2u"}}, "ground_state": {"method": "r²SCAN", "program": "dft", "energy_above_hull_meV_per_atom": 0, "magnetic_order": "ferromagnetic"}, "notes_on_the_results": {"notes": ["In r²SCAN the crystal has no gap, so any laser would be in resonance.", "A separate calculation of its harmonic spectrum, by frozen waves, found no imaginary mode at its own wavevectors."]}, "run_times": {"this_property": ["r²SCAN finite-difference Γ-point phonons with their ground state (16 atoms, 500 k-points, spin-polarised): 22 min on 16 vCPUs (Intel Xeon)."]}}